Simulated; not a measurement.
{"formula": "K3ScIn2O6", "space_group": "C2/m", "property": "band gap", "method": {"name": "HSE06, without phonons or spin–orbit coupling, but for the values that name the coupling", "program": "dft", "known_error": "In our tests on crystals other than halides to which it gave 4 to 6 eV, HSE06 missed 14 measured band gaps by 0.4 eV on average, nearly always too narrow, and 28 edges of absorption by as much, either way."}, "notes": ["HSE06's band edges were sought on its k-mesh, at points where the ground state's bands lie at or near their edges, and where its own levels pointed to a narrower gap. So a place that symmetry doesn't fix is usually taken from those bands, and is only rough.", "Coordinates of k are in the reciprocal axes of the conventional cell."], "values": {"band_gap_eV": 4.23, "gap_type": "indirect", "valence_top_at": "near k = (0.63, 0, −0.01)", "conduction_bottom_at": "Γ", "least_direct_gap_eV": 4.48, "least_direct_gap_at": "Γ", "band_gap_with_spin_orbit_eV": 4.23}, "structure": {"cell": {"a": 5.676, "b": 9.831, "c": 6.405, "beta": 107.18}, "sites": [["K", "2a", 0, 0, 0], ["K", "4g", 0, 0.3321, 0], ["Sc", "2d", 0, 0.5, 0.5], ["In", "4h", 0, 0.1666, 0.5], ["O", "4i", 0.2359, 0, 0.6842], ["O", "8j", 0.2241, 0.3372, 0.6839]], "relaxed_in": "r²SCAN", "starting_structure": "a calculated one from the Alexandria database"}, "ground_state": {"method": "r²SCAN", "program": "dft", "energy_above_hull_meV_per_atom": 21, "band_gap_eV": 3.34, "magnetic_order": "none"}, "notes_on_the_results": {"notes": ["Spin–orbit coupling doesn't change the gap in r²SCAN on this structure, and so is taken not to change HSE06's."]}, "run_times": {"this_property": ["HSE06 single point with band energies (12 atoms, 30 k-points, bands at 7 k-points): 9 s on 16 vCPUs (Intel Xeon).", "r²SCAN+SOC single point with band energies (12 atoms, 4×4×4 k-mesh, with a search for the band edges over many further k-points): 13 s on 16 vCPUs (Intel Xeon).", "Together these used 5.9 vCPU-minutes.", "Of these, the runs added for a study of the band edges with spin–orbit coupling (methods run: r²SCAN+SOC) used 3.5 vCPU-minutes.", "A calculation may also rest on runs that weren't added for it."]}}